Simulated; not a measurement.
{"formula": "NbW3Fe8", "space_group": "P3m1", "property": "magnetocrystalline anisotropy and orbital moments", "method": {"name": "r²SCAN with spin–orbit coupling, in the projected form, by second variation, summed by tetrahedra, without the spins' canting", "program": "dft", "known_error": "On 20 ferromagnetic metals in our tests, given their measured structures and orders, it had the measured easy direction for 16 and the anisotropy constant within a factor of two for 10, but another order can reverse its sign. r²SCAN has no unique form for spins that can tilt. On 60 random magnets with small cells, in the DFT code but with smearing, older PAW data and coarser k-meshes, the spin–orbit part in its multicollinear form, which we trust less, differed from the projected form's by a median of 21%, and had the other sign for 6."}, "notes": ["With so heavy an element, second variation can be a third off a self-consistent result.", "The anisotropy is for 0 K, and includes the dipolar energy. We haven't tested the orbital moments against measurements.", "An element's sites are numbered as they come in the structure.", "The remaining notes are on the crystal's structure and ground state.", "r²SCAN puts the magnetic metals Cr, Fe and Co too low in energy beside many of their compounds, so one that has been made can seem unstable, most of all where that element is among its competing phases.", "r²SCAN can give a metal moments that are too large, or that the real one lacks, and can choose the wrong order."], "structure": {"cell": {"a": 4.811, "c": 7.861}, "sites": [["Nb", "1a", 0, 0, 0], ["W", "1a", 0, 0, 0.385], ["W", "1b", "1/3", "2/3", 0.4986], ["W", "1b", "1/3", "2/3", 0.8727], ["Fe", "1c", "2/3", "1/3", 0.4385], ["Fe", "1c", "2/3", "1/3", 0.9378], ["Fe", "3d", 0.497, 0.503, 0.1904], ["Fe", "3d", 0.8359, 0.1641, 0.6872]], "relaxed_in": "r²SCAN", "starting_structure": "a calculated one from the Alexandria database"}, "values": {"anisotropy_constant_MJ_per_m3": -3.83, "anisotropy_energy_meV_per_magnetic_atom": -0.47, "easy_plane_at_right_angles_to": "c", "direction_is_clear_of_the_k_point_error": true, "field_that_turns_it_out_of_the_plane_T": 6.3, "spin_magnetisation_T": 1.52, "orbital_moments_μB": {"spins along c": {"Nb": 0.014, "W1": -0.049, "W2": -0.057, "W3": -0.075, "Fe1": 0.105, "Fe2": 0.068, "Fe3": 0.043, "Fe4": 0.055}, "spins along a": {"Nb": -0.009, "W1": -0.074, "W2": -0.064, "W3": -0.068, "Fe1": 0.05, "Fe2": 0.041, "Fe3": 0.065, "Fe4": 0.067}}}, "ground_state": {"method": "r²SCAN", "program": "dft", "energy_above_hull_meV_per_atom": 113, "magnetic_order": "ferromagnetic"}, "notes_on_the_results": {"notes": ["Spin–orbit coupling is added to the collinear state by second variation. In r²SCAN the spin moments within atomic spheres are Nb −0.09, W1 0.09, W2 0.13, W3 0.23, Fe1 2.68, Fe2 2.68, Fe3 2.61, Fe4 2.64 μB.", "The spins lie in the plane at right angles to c. Along c they cost 0.47 meV per magnetic atom more, so K = −3.83 MJ/m³, to within about 0.29 from the k-points and how they are summed.", "In meV per magnetic atom, the energy along a less that along c is made of −0.398 from spin–orbit coupling in second variation with smearing, −0.072 from removing the smearing and +0.000 from the dipolar fields between the atoms (without a sample's shape). Half the change in each element's spin–orbit energy is Nb +0.018, W −0.389, Fe +0.020. That splits what two elements cause together equally between them, and would add up to the first part if second order were exact.", "Orbital moments are means over a site's atoms, projected on orthogonalised (Löwdin) atomic orbitals, in second variation, and positive where parallel to the atom's spin.", "As a magnet it has no easy axis, and so no magnetic hardness.", "The dipolar part is summed over the spin density of the run without spin–orbit coupling. It leaves out each atom's field on itself, taking an atom to be all the points that lie nearest to it.", "In its projected form, r²SCAN sees the spin density only along the direction that is being tested, so a tilt of the spins away from that direction has no exchange field. Symmetry lets the spins cant when they lie along some of these directions. The projected form leaves out the energy of that canting, which can exceed the whole anisotropy, and reverse its sign.", "The finest k-mesh has 7,776 points. The directions' energies are summed on it by tetrahedra, which have no smearing but converge more slowly with the k-mesh. The density, the spin and orbital moments and the elements' shares have a Gaussian smearing of 0.1 eV. The PAW data and the cutoff, of 561 eV, are the defaults of the DFT code."]}, "run_times": {"this_property": ["r²SCAN single point (12 atoms, 288 k-points, spin-polarised): 27 s on 8 vCPUs (Intel Xeon).", "NumPy and SciPy, dipolar sum over the spin density: 5 s on 8 vCPUs (Intel Xeon).", "r²SCAN single point with force-theorem magnetic anisotropy, continued from the converged state, 2 runs (12 atoms, 288 k-points, spin-polarised): 3.9 min (2,304-point k-mesh for the non-self-consistent bands) and 10 min (7,776-point k-mesh for the non-self-consistent bands) on 8 vCPUs (Intel Xeon).", "Together these used 1.9 vCPU-hours."]}}